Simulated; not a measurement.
{"material": "Ruddlesden–Popper Sr₄Ti₃O₁₀ with 2 Pb for Sr in 2 formula units, in the lowest arrangement found, stress-free", "wanted": "its permittivity, soft modes and gap, as a capacitor's dielectric", "series": ["Ruddlesden–Popper Sr₄Ti₃O₁₀ with 2 M for Sr in 2 formula units, in the lowest arrangement found, stress-free: M changes", "Ruddlesden–Popper Sr₄Ti₃O₁₀ with n times 1 Pb for Sr, in the lowest arrangement found, stress-free: the share changes"], "method": "Plane-wave PAW DFT in VASP 6.6.1 (a patched build, r10), at 0 K and without spin, in a neutral periodic cell, Sr₆Pb₂Ti₆O₂₀. It has a cutoff of 600 eV, mostly the GW potentials, a correction for Pulay stress, and 16 k-points, moved a quarter of a step off Γ. The learned potential PET-MAD relaxed all 10 distinct arrangements of the added and missing atoms. It then searched for distortions from 214 shaken starts, and PBEsol relaxed its lowest 6 minima and went on from the lowest. The arrangements had two searches, of which the second and longer favoured symmetric ones, and replaced the first only if PBEsol put it 3 meV per formula unit lower. As the cell repeats, its added Pb atoms form endless rows of sites under 4 Å apart. Each functional relaxed the atoms and the lattice itself, and went on downhill wherever a vibration at Γ was unstable, alone or with a strain, whose stiffness was taken from the learned potential. So only distortions with this cell's period were tried. PBEsol then relaxed the cell again from forms in which some or all of its oppositely polarised chains of octahedra were made parallel. None ended in another form of this phase that was clearly lower. Force constants are by central differences: along all 99 directions in PBEsol, and along the soft and polar ones (22 in r²SCAN+rVV10 and 23 in the LDA) in the others, with PBEsol's between the rest. Optical permittivities and Born charges are by perturbation theory, which VASP doesn't have for meta-GGAs. So each permittivity that is labelled r²SCAN+rVV10 has that functional's structure and forces, but PBEsol's optical part and Born charges on that structure. For fields of 1 MV/cm, the atoms are relaxed at fixed strain under the field's forces on their zero-field Born charges, with the symmetry that the field leaves. Gaps are on a finer mesh through Γ. A hybrid's is for the r²SCAN+rVV10 structure, as PBEsol's gap there plus the hybrid's change from it on a coarse mesh. The dielectric-dependent hybrid is PBE0 with its share of exact exchange set to 1 over PBEsol's mean optical permittivity there.", "definitions": "Permittivities are relative and at fixed strain, for one domain with classical ions at 0 K, and have no part from moving walls, hopping defects or carriers. a, b and c are the conventional axes of the ideal Ruddlesden–Popper structure, as this cell deforms them. Where it shears them, values along a, b and c are along the three perpendicular directions that lie nearest to them. A mean is a third of the trace. A numerical range is for every force constant being 0.1 eV/Å² stiffer or softer, and a permittivity is given as over a value where a direction that carries a dipole is too flat to resolve. The permittivity between two fields is the change in electric displacement over the change in field, each applied to the relaxed cell. An axis's soft mode is the lowest transverse vibration that gives at least a tenth of the ions' permittivity along it, or else the one that gives most. Where several give about a tenth, a slight change in the forces can change which that is. A negative frequency is an imaginary one. A polar distortion is one that allows a polarisation which the ions on their ideal sites wouldn't, and may be only a dopant's off-centring. Shifts are from the nearest ideal sites, less the anions' mean shift. Their polarisation has no part from the electrons, and includes that of the atoms that move around a dopant or vacancy, which isn't ferroelectricity. Space groups hold within 0.012 Å, and coordinations are Hoppe's effective ones. A cell's framework is the bonds of the cations on Ti's sites, up to 1.3 times each one's mean length. The cell counts as its phase while it keeps most of the ideal framework's bonds, gains few others, and keeps roughly its shape, so it may be tilted, distorted, or rebuilt around a dopant.", "known_errors": ["Against measurements, where the first method is judged by marks that were set beforehand. In these checks alone, a cell with any polar distortion counts as having a 1/ε of 0, since none of the measured crystals is ferroelectric.", "1/ε of titanates and KTaO₃ at room temperature, in r²SCAN+rVV10, PBEsol and the LDA: 5 values are off by a mean 46%, 61% and 32%, or with signs −43%, −61% and −12% (mark 20%). That misses. Scored again afterwards, with each polar cell's own permittivity: 5 values are off by a mean 36%, 42% and 32%, or with signs −33%, −41% and −12%.", "1/ε of rutile, titanates and BaZrO₃ under 50 K, in r²SCAN+rVV10, PBEsol and the LDA: 6 values are off by a mean 32%, 49% and 31%, or with signs −27%, −49% and −2.7% (mark 20%). That misses.", "1/ε between undoped oxides or their axes, in r²SCAN+rVV10, PBEsol and the LDA: 20 changes are off by 23%, 24% and 26% of their mean size (mark 50%); the sign is right in 20, 20 and 20 of 20 (mark 80%). That passes. Scored again afterwards, with each polar cell's own permittivity: 20 changes are off by 24%, 26% and 26% of their mean size; the sign is right in 20, 19 and 20 of 20.", "1/ε with doping or alloying, in rutile, perovskites and MgO, where Al in rutile has only a sign, in r²SCAN+rVV10, PBEsol and the LDA: 7 changes are off by 132%, 122% and 136% of their mean size (mark 50%); the sign is right in 8, 5 and 7 of 10 (mark 80%). That misses. Scored again afterwards, with each polar cell's own permittivity: 7 changes are off by 62%, 72% and 63% of their mean size; the sign is right in 8, 6 and 7 of 10.", "Whether a crystal, alloy or strained film is ferroelectric when cold, in r²SCAN+rVV10, PBEsol and the LDA: it's right in 17, 15 and 17 of 19 (mark 80%). That passes.", "SrTiO₃'s permittivity between ±1 MV/cm at room temperature, from a fit that is probably extrapolated, and which of two directions in rutile a field lowers more, in r²SCAN+rVV10, PBEsol and the LDA: 1 value is off by 39%, 54% and 17%, or with signs 39%, 54% and 17% (mark 30%); the sign is right in 1, 1 and 1 of 1 (mark 100%). That misses.", "Undoped oxides' soft modes at room temperature, in r²SCAN+rVV10, PBEsol and the LDA: 11 values are off by a mean 17%, 27% and 15%, or with signs −14%, −27% and −9% (mark 15%). That misses.", "Undoped oxides' lattice constants at room temperature, in r²SCAN+rVV10, PBEsol and the LDA: 12 values are off by a mean 0.2%, 0.3% and 1.2%, or with signs −0.2%, −0.3% and −1.2% (mark 0.5%). That passes.", "Undoped oxides' optical permittivity, which for the first method is PBEsol's on its structure, in r²SCAN+rVV10, PBEsol and the LDA: 7 values are off by a mean 15%, 16% and 15%, or with signs 15%, 16% and 15% (mark 10%). That misses.", "Undoped oxides' gaps, mostly optical ones, in HSE06, the dielectric-dependent hybrid, r²SCAN+rVV10, PBEsol and the LDA: 18 values are off by a mean 8%, 6%, 29%, 42% and 40%, or with signs −2.6%, 3.0%, −29%, −42% and −40% (mark 10%); 11 changes are off by 38%, 20%, 38%, 48% and 43% of their mean size (mark 50%); the sign is right in 10, 11, 10, 9 and 10 of 11 (mark 80%). That passes.", "A ferroelectric cell's permittivity is that of one frozen domain. So a dopant or strain that makes it more polar can lower it here, and yet raise it at room temperature, by bringing the Curie point nearer. No such permittivity has a check against measurements.", "A finer k-mesh moved a soft mode's force constant by up to 0.1 eV/Å² in rutile, anatase and SrTiO₃, which is about 3% of a permittivity of 100, and 30% of one of 1,000. Equivalent axes can differ by as much. Four cases were repeated whole on finer meshes, which moved their gaps by under 1%.", "In the first 63 repeats in Quantum ESPRESSO, with other potentials, PBEsol's 1/ε differed by a median 3%. Soft crystals differed more: KTaO₃'s permittivity was about 330 here and 2,500 there, and BaO's 109 and 75.", "A doped cell is one arrangement, and not an average over them. So the arrangement, and the cell's shape, can decide the sign of a change, and of a trend with the share.", "The learned potential slightly favours polar forms. Of the first 135 cells that were searched again from another seed, two ended lower, by 1 and 4 meV per formula unit. "], "doubts": ["Some of these results are doubtful; see the notes after them."], "principal_static_permittivities": {"PBEsol": [83.9, 262, 411], "LDA": [73.1, 138, 193]}, "optical_permittivity_along_a_b_c": {"PBEsol": [6.22, 6.38, 6.17], "LDA": [6.33, 6.45, 6.22]}, "along b (the most polarisable axis in PBEsol)": {"static_permittivity's_numerical_range": {"PBEsol": [340, 510], "LDA": [176, 210]}, "permittivity_between_fields_of_±1_MV_per_cm": {"PBEsol": 171, "LDA": 139}, "polarisation_gained_in_each_field_uC_per_cm2": {"PBEsol": [15.15, 14.93], "LDA": [12.22, 12.22]}, "energy_stored_in_each_field_J_per_cm3": {"PBEsol": [5.59, 5.59], "LDA": [5.33, 5.33]}}, "its_share_of_the_ions'_permittivity": {"PBEsol": [0.56, 0.34, 0.22], "LDA": [0.12, 0.7, 0.19]}, "the_cell's_lowest_and_highest_optical_vibration_per_cm": {"PBEsol": [47, 810]}, "gap_eV": {"PBEsol": 1.57, "LDA": 1.46, "HSE06": 2.72, "dielectric-dependent hybrid": 2.75}, "dielectric-dependent_hybrid's_share_of_exact_exchange": 0.16, "space_group": {"r²SCAN+rVV10": "P-1", "PBEsol": "P1, with a polar distortion", "LDA": "P-1"}, "a_b_c_A": {"PBEsol": [3.91, 3.882, 28.239], "LDA": [3.868, 3.847, 27.975]}, "angles_deg": {"PBEsol": [89.8, 88.6, 89.9], "LDA": [89.8, 88.5, 89.9]}, "volume_per_formula_unit_A3": {"PBEsol": 214.24, "LDA": 208.04}, "polarisation_of_the_ions'_shifts_by_formal_charges_uC_per_cm2": {"PBEsol": 1.4, "LDA": 0.0}, "changes": {"from": "Ruddlesden–Popper Sr₄Ti₃O₁₀, stress-free", "the permittivity between fields of ±1 MV/cm along the most polarisable axis": {"PBEsol": -1.0, "LDA": 4.0, "methods_agree_on_the_sign": "too close to tell"}, "the gap, in eV": {"PBEsol": -0.3, "LDA": -0.42, "HSE06": -0.68, "dielectric-dependent hybrid": -0.7, "methods_agree_on_the_sign": "yes"}}, "notes_on_the_results": {"doubts": ["In PBEsol a vibration that carries a dipole is so soft that the static permittivity along b (the most polarisable axis in PBEsol) is uncertain by more than 20%.", "The cell has a polar distortion in PBEsol but not in r²SCAN+rVV10 and the LDA, so their static permittivities lie on opposite sides of a polar instability.", "In PBEsol the cell is polar, so its permittivity may be a frozen ferroelectric's, and far from that at room temperature."]}, "run_times": ["a search with the learned potential PET-MAD (34 atoms): 178 s on 16 vCPUs (AMD EPYC).", "a search with the learned potential PET-MAD (34 atoms): 365 s on 32 vCPUs (AMD EPYC).", "PBEsol relaxation in VASP, 11 runs (34 atoms): 433 to 1,270 s each on 32 vCPUs (AMD EPYC, Intel Xeon).", "PBEsol forces on displaced atoms in VASP, 17 runs (34 atoms): 1,131 to 2,462 s each on 32 vCPUs (AMD EPYC, Intel Xeon).", "r²SCAN+rVV10 relaxation in VASP (34 atoms): 3,170 s on 32 vCPUs (AMD EPYC).", "PBEsol permittivity and Born charges by perturbation theory in VASP, 2 runs (34 atoms): 2,504 to 3,283 s each on 32 vCPUs (AMD EPYC, Intel Xeon).", "r²SCAN+rVV10 forces on displaced atoms in VASP, 9 runs (34 atoms): 772 to 2,672 s each on 32 vCPUs (AMD EPYC, Intel Xeon).", "r²SCAN+rVV10 relaxation under constant forces in VASP, 2 runs (34 atoms): 1,535 to 2,716 s each on 32 vCPUs (AMD EPYC, Intel Xeon).", "PBEsol relaxation under constant forces in VASP, 3 runs (34 atoms): 468 to 1,263 s each on 32 vCPUs (AMD EPYC, Intel Xeon).", "LDA relaxation in VASP (34 atoms): 562 s on 32 vCPUs (Intel Xeon).", "LDA forces on displaced atoms in VASP, 4 runs (34 atoms): 405 to 1,811 s each on 32 vCPUs (AMD EPYC, Intel Xeon).", "LDA permittivity and Born charges by perturbation theory in VASP (34 atoms): 2,344 s on 32 vCPUs (AMD EPYC).", "LDA relaxation under constant forces in VASP (34 atoms): 529 s on 32 vCPUs (Intel Xeon).", "r²SCAN+rVV10 levels on a fine mesh in VASP (34 atoms): 313 s on 32 vCPUs (Intel Xeon).", "PBEsol levels on a fine mesh in VASP, 2 runs (34 atoms): 165 to 339 s each on 32 vCPUs (AMD EPYC, Intel Xeon).", "LDA levels on a fine mesh in VASP (34 atoms): 181 s on 32 vCPUs (Intel Xeon).", "HSE06 single point in VASP (34 atoms): 1,400 s on 32 vCPUs (Intel Xeon).", "dielectric-dependent hybrid single point in VASP (34 atoms): 1,300 s on 32 vCPUs (Intel Xeon)."]}